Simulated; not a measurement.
{"formula": "WCl3", "space_group": "P1", "property": "Bader charges", "method": {"name": "r²SCAN+U+rVV10 (U = 3 eV on W), with Bader's analysis of the density", "program": "our DFT code", "known_error": "In our tests on over 100 crystals, our DFT code's and VASP's mean charges of an element differed by 0.01 e in the median, and by about 0.3 e at most, in perchlorates, where our DFT code's match a calculation with all the electrons."}, "notes": ["Sites are numbered by element in the order of the structure's list, and are given only where an element's atoms differ by 0.05 e or more.", "A Bader charge is not an oxidation state: in a salt it's usually smaller, and in an alloy it also counts how the atoms share the space.", "Our own script averages the atoms' charges, and gives any maximum of the density on a bond between two like atoms of a non-metal or metalloid to those atoms.", "The values leave out spin–orbit coupling.", "The remaining notes are on the crystal's structure and ground state.", "Another structure of this formula may hold other molecules, as an isomer does, and then isn't a form of the same compound.", "The magnetic orders were compared without spin–orbit coupling, which is strong on W, and can change which is lowest.", "r²SCAN+U+rVV10 can choose the wrong magnetic order, or give one to a crystal that really has none.", "With a U, an order of the d orbitals can distort a crystal far more than it really does."], "caution": "The crystal's structure or ground state is in some doubt; see the notes after the results.", "structure": {"cell": {"a": 8.559, "b": 9.115, "c": 9.139, "alpha": 110.78, "beta": 108.31, "gamma": 107.91}, "sites": [["W", "1a", 0, 0, 0], ["W", "1a", 0.0461, 0.7204, 0.5332], ["W", "1a", 0.1936, 0.7728, 0.9102], ["W", "1a", 0.2856, 0.0974, 0.8578], ["W", "1a", 0.7646, 0.6262, 0.6714], ["W", "1a", 0.8642, 0.9548, 0.6257], ["Cl", "1a", 0.0667, 0.5657, 0.2779], ["Cl", "1a", 0.1312, 0.2196, 0.7077], ["Cl", "1a", 0.1881, 0.9204, 0.1853], ["Cl", "1a", 0.2296, 0.6006, 0.6622], ["Cl", "1a", 0.2783, 0.2735, 0.1198], ["Cl", "1a", 0.3324, 0.9644, 0.6084], ["Cl", "1a", 0.3673, 0.668, 0.0606], ["Cl", "1a", 0.4924, 0.3725, 0.5699], ["Cl", "1a", 0.4927, 0.0208, 0.0249], ["Cl", "1a", 0.5586, 0.3517, 0.9633], ["Cl", "1a", 0.5611, 0.7057, 0.5048], ["Cl", "1a", 0.6929, 0.0627, 0.4768], ["Cl", "1a", 0.7134, 0.755, 0.9189], ["Cl", "1a", 0.7667, 0.4461, 0.4079], ["Cl", "1a", 0.8212, 0.123, 0.8693], ["Cl", "1a", 0.864, 0.8038, 0.3484], ["Cl", "1a", 0.9234, 0.5072, 0.8225], ["Cl", "1a", 0.9761, 0.1508, 0.2535]], "relaxed_in": "r²SCAN+U+rVV10 (U = 3 eV on W)", "starting_structure": "a calculated one from the Materials Project"}, "values": {"mean_charges_e": {"W": 1.55, "Cl": -0.52}, "charges_of_unlike_sites_e": {"W1": 1.54, "W2": 1.51, "W3": 1.53, "W4": 1.61, "W5": 1.61, "W6": 1.51, "Cl1": -0.52, "Cl2": -0.51, "Cl3": -0.53, "Cl4": -0.54, "Cl5": -0.51, "Cl6": -0.52, "Cl7": -0.53, "Cl8": -0.49, "Cl9": -0.51, "Cl10": -0.49, "Cl11": -0.52, "Cl12": -0.53, "Cl13": -0.51, "Cl14": -0.51, "Cl15": -0.54, "Cl16": -0.52, "Cl17": -0.51, "Cl18": -0.52}, "mean_basin_volumes_Å3": {"W": 14.1, "Cl": 26.3}}, "ground_state": {"method": "r²SCAN+U+rVV10", "program": "our DFT code", "energy_above_hull_meV_per_atom": 253, "magnetic_order": "ferrimagnetic"}, "notes_on_the_results": {"notes": ["The remaining notes are on the crystal's structure and ground state.", "The crystal's relaxation began in space group R-3 with 24 atoms in the primitive cell, and didn't keep that symmetry.", "The crystal lies 253 meV per atom above another structure of this formula, in space group R-3.", "Its opposed W moments are equal, as in an antiferromagnet, and it counts as ferrimagnetic only because no symmetry relates their sites.", "The gap in r²SCAN+U+rVV10 may be too narrow, but a U on Mo or W can also open a gap in a crystal that is really a metal.", "A U works against bonds between atoms of Mo or W, and favours moments in their place: in our tests with r²SCAN, it removed the pairs of MoO₂'s measured structure, and took the real La₂Mo₂O₇ from 9 to 67 meV per atom above the hull. Here such atoms have moments and lie near enough to bond, so those moments, the structure and any gap may be false, and the crystal may seem more stable than it is."]}, "run_times": {"this_property": ["Our DFT code, r²SCAN+U+rVV10 single point with Bader charges (24 atoms, 80 k-points, spin-polarised): 4.2 min on 16 vCPUs (AMD EPYC)."]}}